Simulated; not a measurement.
{"formula": "Ag2In2SeS3", "space_group": "C2", "property": "core-level binding energy in X-ray photoemission", "of": {"line": "In 3d5/2"}, "method": {"name": "HSE06 without the valence electrons' spin–orbit coupling, with a core electron taken out of one atom in a supercell of 48 atoms, and the valence electrons relaxed (ΔSCF)", "program": "dft", "known_error": "In our tests without moments, this calculation in HSE06 put 15 measured lines of elements past Ti too low by 0.4 to 2.8 eV, so only differences between one element's crystals should be set against measurements."}, "notes": ["The hole leaves the supercell charged. The DFT code adds 0.28 eV for its periodic images, with the electrons' permittivity of 6.9 to 7.1 that it gives in r²SCAN.", "Counted from the valence band's top, an energy tells as much of that top as of the atom's charge, and a spectrum that is counted from the Fermi level would lie higher.", "The energies are the calculation's own, with no measured line to set their scale. In the supercell, the DFT code's search for a lower state of the electrons was off. Satellites, vibrations and surfaces are left out.", "The remaining notes are on the crystal's structure and ground state.", "r²SCAN+rVV10 puts Cu's and Ag's filled d levels too high, so such a compound's gap is typically 0.6 to 1.1 eV too narrow, and can close."], "values": {"binding_energy_from_the_valence_band_top_eV": 441.45, "counted_from": "the valence band's top"}, "structure": {"cell": {"a": 12.827, "b": 5.879, "c": 5.974, "beta": 117.4}, "sites": [["Ag", "4c", 0.1346, 0, 0.8647], ["In", "4c", 0.1251, 0.4866, 0.377], ["Se", "2a", 0, 0.7459, 0], ["S", "2b", 0, 0.2502, 0.5], ["S", "4c", 0.2479, 0.2338, 0.2631]], "relaxed_in": "r²SCAN+rVV10", "starting_structure": "a calculated one from the Open Quantum Materials Database"}, "ground_state": {"method": "r²SCAN+rVV10", "program": "dft", "energy_above_hull_meV_per_atom": 7, "magnetic_order": "none"}, "notes_on_the_results": {"notes": ["The same calculation in plain r²SCAN gives 444.20 eV. Part of that difference is the core's own, and alike in all of the element's crystals."]}, "run_times": {"this_property": ["HSE06 single point (8 atoms, 48 k-points): 22 s on 16 vCPUs (AMD EPYC).", "r²SCAN DFPT permittivity and Born charges with their ground state (8 atoms, 180 k-points, further k-points of its own for the field's response): 43 s on 16 vCPUs (AMD EPYC).", "pydefect, image-charge correction: 1 s on 4 vCPUs (AMD EPYC).", "HSE06 ΔSCF core-level binding energy from a ground state and a spin-polarised core-hole run (48 atoms, 9 k-points): 43 min on 32 vCPUs (Intel Xeon).", "r²SCAN+rVV10 single point (8 atoms, 54 k-points): 12 s on 4 vCPUs (AMD EPYC).", "r²SCAN single point (8 atoms, 54 k-points): 13 s on 4 vCPUs (AMD EPYC).", "r²SCAN ΔSCF core-level binding energy from a ground state and a spin-polarised core-hole run (48 atoms, 9 k-points): 2.9 min on 16 vCPUs (Intel Xeon).", "Together these used 24 vCPU-hours."]}}